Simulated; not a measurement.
{"material": "amorphous SiO₂/largely crystalline HfO₂ with an oxide layer of P, at 10.9×10¹⁴ cations/cm²", "family": "thinner and thicker dipole layers between amorphous silica and largely crystalline hafnia", "design": {"dopant": "P", "codopant": null, "share": 50, "cations": 12}, "added_cations_1e14_per_cm2": {"P": 10.88}, "method": "Learned potentials made this structure. NEP89 quenched the two films, and PET-MAD relaxed them, and then, with every mass set to 25 u, melted the middle of the stack at 5000 K, held it at 3200 K for 4.5 ps, cooled it to 1400 K in 9 ps and then to 100 K, and relaxed it. r²SCAN at 500 eV (PAW, Γ point, dipole correction) then relaxed it for up to 12 steps, towards 0.12 eV/Å. Atoms tagged 0 stayed where the potentials put them, and those tagged 2 moved as one body. The undoped stacks' and crystalline oxides' values were calculated beforehand in the DFT code, with the same PAW files. A threshold shift is the vacuum step of a blank, which is the same stack with a layer of HfO₂, less this stack's. In trials with P alone, at eight cations a cell, no chain of bonds joined the silica to the hafnia in 3 of 16 cells. The shift of such a cell is that of two separate faces with the oxide between them, and not of a bonded gate stack. The blank's layer has as many cations as this one. What HSE06 adds to the blank is taken from a blank with eight. No cell was tested for whether bonds still join the silica to the hafnia.", "check_against_measurements": "At this dose the method failed its check. With La, Al and Y, mean shifts from the blank were 0.37 V off, where predicting no shift gives 0.29, though the three came out in the measured order. From the stack with no layer, which wasn't the check's zero, they were 0.20 V off. The measured values were interpolated or scaled from other doses, and the other elements and quantities are unchecked at this one. No measured shift was compared for P.", "limits": "There is no silicon channel, gate metal or fixed charge, and the layer was put at the interface by hand. The potentials have no explicit long-range electrostatics. PET-MAD's energies favour large dipoles more than r²SCAN's do, so it probably exaggerates differences between layers. The slab's free faces can set its gap. The melt's height is fixed by an assumed volume for each oxide, which the added thickness mostly repeats.", "note": "This is one small glass. Its step scatters from glass to glass by 0.6 to 1.2 V, depending on the layer, so only the mean of many is a prediction. A state's shares are as the DFT code divides it among the atoms, and another division would give other shares.", "zero_of_the_shifts": "The blank only adds HfO₂ to HfO₂, which should shift nothing, yet its vacuum step lies 0.41 ± 0.05 V from that of the stack with no layer, for an unknown cause. So the zero of these shifts is unsure by about that much, and those from the blank were mostly more negative than the measured ones.", "threshold_shift_of_all_cells_V": {"mean": -1.039, "standard_error": 0.156, "cells": 119, "mean_from_the_stack_with_no_layer": -0.634}, "r2SCAN": {"vacuum_step_hafnia_less_silica_eV": 0.67, "slab_gap_eV": 3.163, "highest_filled_state_shares": {"Si": 0.0, "O": 0.96, "Hf": 0.04, "P": 0.0}, "lowest_empty_state_shares": {"Si": 0.09, "O": 0.61, "Hf": 0.0, "P": 0.3}, "threshold_shift_V": -2.254, "largest_force_left_eV_per_angstrom": 0.055, "dopants": {"P": {"effective_coordination_number": 3.77, "oxygen_bond_angstrom": 1.532, "share_of_its_oxygens_on_Si": 0.1, "share_of_its_oxygens_on_Hf": 0.6}}, "Si_O_Si_bridges": 46, "oxygens_on_one_Si": 4, "O_O_bonds": 0}, "structure_from_the_learned_potentials": {"cell_angstrom": [10.5, 10.5, 32.0], "elements": "Si Si O O O O O Si O O Si O O O Si O O O Si O O Si Si O O O O Si O O O O Si O Si O Si O Si O O O O O Si O Si Si Si O O Si Si O O O O O O Si O O O O O Si O Si Si O Si O O O O Hf O Hf Hf Hf O O O O O O Hf Hf Hf O O O Hf Hf Hf O O O O O Hf O O O O Hf Hf O O Hf O Hf O O O Hf Hf O O O Hf Hf O O Hf O Hf Hf O Hf O Hf O O O O O O O O O O O O O O O O O O O P O O P P O O O P O O O P P O P O O P O O P O O O O P O P P O O O O O", "tags": "000111010100000011001001000110110001111011011111100000000101101100010110222122122112112112122112112122221111222212121212121111222122111111112222111111111111111111111111111111111111111111", "positions_angstrom": [[7.484, 8.54, 6.073], [7.099, 0.85, 6.061], [1.597, 6.34, 5.73], [3.759, 1.877, 12.672], [5.504, 4.498, 12.124], [8.259, 0.186, 11.377], [4.735, 9.194, 8.739], [1.76, 8.918, 11.472], [6.748, 2.186, 5.195], [0.362, 0.882, 10.876], [2.865, 2.581, 6.198], [6.34, 3.605, 7.306], [8.898, 7.745, 6.12], [1.711, 3.65, 5.761], [1.023, 4.974, 6.372], [5.766, 0.5, 6.961], [5.675, 5.806, 16.116], [9.787, 5.28, 9.873], [5.43, 6.338, 5.836], [4.28, 2.982, 5.558], [6.672, 0.318, 9.394], [6.027, 9.98, 8.212], [9.657, 0.68, 7.892], [8.298, 4.942, 12.144], [5.428, 6.012, 7.452], [2.886, 7.628, 7.688], [1.308, 4.886, 7.974], [4.284, 4.926, 13.114], [2.95, 5.107, 12.249], [9.919, 5.189, 6.18], [5.457, 0.144, 11.71], [0.355, 5.4, 12.29], [6.574, 5.019, 8.088], [10.076, 2.051, 8.686], [5.82, 3.424, 5.765], [1.723, 2.981, 10.004], [6.775, 0.761, 10.927], [2.722, 1.715, 15.058], [1.749, 6.074, 11.793], [6.456, 7.503, 5.407], [3.562, 1.125, 10.133], [1.681, 6.188, 10.17], [7.07, 8.876, 7.621], [1.969, 7.568, 12.35], [5.739, 3.756, 10.671], [6.547, 4.76, 9.683], [9.726, 4.71, 11.366], [3.88, 0.585, 11.637], [9.713, 10.245, 10.705], [3.097, 2.569, 7.797], [2.08, 8.963, 5.601], [1.762, 10.338, 6.432], [2.645, 7.499, 6.083], [8.332, 1.097, 7.081], [2.472, 10.2, 7.875], [7.482, 9.965, 5.261], [10.321, 6.966, 8.131], [2.411, 8.745, 10.006], [4.007, 6.961, 5.393], [0.576, 5.861, 9.048], [2.74, 10.053, 12.132], [2.395, 1.121, 5.677], [9.478, 10.07, 9.089], [4.304, 3.561, 9.948], [0.201, 0.15, 6.761], [9.241, 6.435, 7.01], [7.943, 5.784, 7.701], [0.269, 2.299, 10.139], [3.154, 8.936, 8.609], [0.106, 9.037, 11.364], [3.17, 2.548, 9.409], [5.884, 4.93, 5.109], [5.668, 4.134, 24.875], [5.67, 7.635, 24.868], [8.195, 0.641, 25.069], [8.178, 5.412, 21.312], [8.192, 7.639, 25.066], [4.411, 0.634, 26.452], [2.847, 9.164, 21.466], [9.661, 4.137, 26.464], [2.941, 7.631, 25.059], [8.964, 1.696, 16.79], [2.665, 8.962, 19.414], [0.421, 0.647, 24.871], [4.093, 2.984, 20.428], [3.706, 0.386, 22.03], [4.413, 4.132, 26.458], [5.545, 0.857, 22.755], [3.054, 7.288, 18.022], [5.701, 2.386, 26.832], [9.354, 8.85, 23.049], [0.417, 4.135, 24.881], [9.661, 7.638, 26.453], [8.102, 2.066, 20.963], [0.467, 4.299, 22.77], [3.262, 2.38, 26.887], [4.366, 2.539, 22.972], [6.977, 2.318, 23.063], [0.453, 9.389, 26.815], [1.798, 9.085, 23.141], [1.83, 9.385, 25.348], [0.419, 7.633, 24.87], [2.945, 0.638, 25.062], [3.262, 9.382, 26.873], [6.889, 3.798, 20.956], [0.474, 7.563, 22.803], [2.735, 2.142, 21.599], [3.616, 0.696, 18.941], [8.512, 5.893, 26.886], [9.665, 0.639, 26.456], [5.672, 0.645, 24.873], [1.826, 2.385, 25.361], [1.526, 5.899, 23.376], [5.701, 9.386, 26.82], [8.579, 0.254, 21.691], [7.077, 5.887, 25.357], [5.212, 2.14, 19.151], [8.193, 4.138, 25.078], [6.923, 9.665, 23.138], [3.263, 5.888, 26.884], [5.656, 4.084, 22.617], [7.08, 9.389, 25.356], [1.524, 2.602, 23.115], [9.696, 5.984, 22.5], [6.118, 8.106, 19.953], [7.17, 9.331, 18.608], [4.41, 7.632, 26.447], [1.825, 5.882, 25.36], [8.514, 9.388, 26.884], [6.467, 5.599, 17.915], [0.452, 5.889, 26.832], [7.077, 2.389, 25.363], [3.206, 5.81, 19.484], [1.38, 0.358, 20.968], [9.528, 8.515, 18.769], [7.888, 7.273, 17.313], [7.024, 5.551, 22.982], [5.076, 7.294, 18.38], [6.875, 6.25, 19.878], [9.349, 3.592, 21.602], [8.514, 2.387, 26.891], [5.701, 5.886, 26.824], [0.453, 2.384, 26.834], [2.942, 4.134, 25.075], [9.54, 6.142, 19.758], [1.985, 4.566, 21.307], [4.584, 6.264, 13.944], [5.253, 1.581, 14.603], [6.831, 2.717, 16.226], [5.555, 3.933, 18.306], [4.066, 3.732, 14.229], [8.195, 9.392, 22.263], [5.206, 1.115, 17.136], [8.285, 4.178, 17.567], [6.001, 1.402, 15.931], [8.711, 0.388, 15.85], [2.874, 9.368, 17.135], [7.866, 5.293, 14.606], [9.528, 0.364, 14.667], [0.747, 1.159, 19.79], [6.177, 1.161, 20.762], [0.328, 8.068, 20.734], [7.729, 2.877, 13.546], [8.272, 8.61, 17.844], [3.773, 2.203, 14.195], [4.325, 5.378, 21.754], [10.4, 7.343, 19.464], [9.755, 1.336, 19.719], [1.195, 0.317, 18.463], [2.659, 10.161, 18.393], [7.776, 8.362, 21.199], [5.277, 8.236, 15.352], [7.905, 4.323, 13.526], [6.572, 2.388, 10.935], [9.873, 3.13, 11.191], [2.518, 7.07, 21.475], [1.484, 2.471, 19.868], [4.782, 6.862, 15.414], [1.004, 7.066, 18.453], [7.92, 2.744, 17.415], [3.022, 5.685, 21.0], [7.12, 0.353, 15.611], [3.388, 6.686, 16.158], [4.775, 8.668, 21.194], [7.428, 2.076, 18.702], [8.878, 9.618, 16.763]]}, "structure_after_r2SCAN": {"cell_angstrom": [10.5, 10.5, 32.0], "elements": "Si Si O O O O O Si O O Si O O O Si O O O Si O O Si Si O O O O Si O O O O Si O Si O Si O Si O O O O O Si O Si Si Si O O Si Si O O O O O O Si O O O O O Si O Si Si O Si O O O O Hf O Hf Hf Hf O O O O O O Hf Hf Hf O O O Hf Hf Hf O O O O O Hf O O O O Hf Hf O O Hf O Hf O O O Hf Hf O O O Hf Hf O O Hf O Hf Hf O Hf O Hf O O O O O O O O O O O O O O O O O O O P O O P P O O O P O O O P P O P O O P O O P O O O O P O P P O O O O O", "tags": "000111010100000011001001000110110001111011011111100000000101101100010110222122122112112112122112112122221111222212121212121111222122111111112222111111111111111111111111111111111111111111", "positions_angstrom": [[7.484, 8.54, 6.073], [7.099, 0.85, 6.061], [1.597, 6.34, 5.73], [3.791, 1.886, 12.642], [5.538, 4.488, 12.116], [8.271, 0.169, 11.366], [4.735, 9.194, 8.739], [1.777, 8.918, 11.478], [6.748, 2.186, 5.195], [0.371, 0.882, 10.866], [2.865, 2.581, 6.198], [6.34, 3.605, 7.306], [8.898, 7.745, 6.12], [1.711, 3.65, 5.761], [1.023, 4.974, 6.372], [5.766, 0.5, 6.961], [5.685, 5.839, 16.063], [9.807, 5.283, 9.865], [5.43, 6.338, 5.836], [4.28, 2.982, 5.558], [6.677, 0.322, 9.386], [6.027, 9.98, 8.212], [9.657, 0.68, 7.892], [8.349, 5.045, 12.123], [5.428, 6.012, 7.452], [2.886, 7.628, 7.688], [1.308, 4.886, 7.974], [4.312, 4.945, 13.089], [3.012, 5.121, 12.17], [9.919, 5.189, 6.18], [5.469, 0.124, 11.691], [0.418, 5.365, 12.268], [6.574, 5.019, 8.088], [10.076, 2.051, 8.686], [5.82, 3.424, 5.765], [1.737, 2.976, 10.003], [6.789, 0.749, 10.927], [2.793, 1.692, 15.036], [1.79, 6.072, 11.766], [6.456, 7.503, 5.407], [3.568, 1.108, 10.122], [1.697, 6.206, 10.146], [7.07, 8.876, 7.621], [1.989, 7.561, 12.337], [5.766, 3.742, 10.676], [6.563, 4.748, 9.676], [9.754, 4.714, 11.359], [3.897, 0.582, 11.634], [9.728, 10.241, 10.705], [3.097, 2.569, 7.797], [2.08, 8.963, 5.601], [1.762, 10.338, 6.432], [2.645, 7.499, 6.083], [8.332, 1.097, 7.081], [2.472, 10.2, 7.875], [7.482, 9.965, 5.261], [10.321, 6.966, 8.131], [2.425, 8.746, 10.008], [4.007, 6.961, 5.393], [0.585, 5.865, 9.044], [2.755, 10.055, 12.13], [2.395, 1.121, 5.677], [9.49, 10.069, 9.085], [4.339, 3.533, 9.938], [0.201, 0.15, 6.761], [9.241, 6.435, 7.01], [7.943, 5.784, 7.701], [0.278, 2.301, 10.137], [3.154, 8.936, 8.609], [0.127, 9.036, 11.354], [3.185, 2.536, 9.412], [5.884, 4.93, 5.109], [5.705, 4.097, 24.826], [5.707, 7.597, 24.82], [8.233, 0.604, 25.02], [8.215, 5.378, 21.25], [8.23, 7.602, 25.017], [4.448, 0.597, 26.403], [2.873, 9.134, 21.427], [9.698, 4.1, 26.415], [2.978, 7.594, 25.01], [9.015, 1.778, 16.721], [2.758, 8.978, 19.354], [0.458, 0.61, 24.822], [4.116, 2.972, 20.361], [3.756, 0.35, 21.961], [4.45, 4.095, 26.409], [5.577, 0.831, 22.718], [3.075, 7.3, 17.989], [5.738, 2.349, 26.783], [9.368, 8.809, 23.006], [0.454, 4.097, 24.832], [9.699, 7.6, 26.404], [8.143, 2.054, 20.938], [0.504, 4.271, 22.732], [3.299, 2.343, 26.838], [4.397, 2.512, 22.892], [6.997, 2.306, 23.008], [0.49, 9.352, 26.766], [1.837, 9.046, 23.09], [1.867, 9.348, 25.299], [0.456, 7.596, 24.822], [2.982, 0.6, 25.013], [3.3, 9.345, 26.824], [6.908, 3.775, 20.892], [0.497, 7.529, 22.77], [2.77, 2.107, 21.55], [3.665, 0.722, 18.845], [8.549, 5.855, 26.837], [9.702, 0.601, 26.407], [5.709, 0.607, 24.824], [1.863, 2.347, 25.312], [1.557, 5.863, 23.32], [5.738, 9.348, 26.771], [8.639, 0.286, 21.728], [7.115, 5.85, 25.309], [5.261, 2.168, 19.116], [8.23, 4.1, 25.029], [6.951, 9.64, 23.084], [3.3, 5.85, 26.835], [5.689, 4.068, 22.58], [7.117, 9.352, 25.307], [1.563, 2.574, 23.049], [9.737, 5.961, 22.419], [6.154, 8.118, 19.916], [7.166, 9.373, 18.536], [4.447, 7.595, 26.399], [1.862, 5.844, 25.311], [8.551, 9.351, 26.835], [6.493, 5.636, 17.878], [0.489, 5.852, 26.783], [7.114, 2.351, 25.314], [3.227, 5.798, 19.422], [1.423, 0.325, 20.904], [9.536, 8.558, 18.72], [7.914, 7.338, 17.229], [7.065, 5.532, 22.903], [5.097, 7.301, 18.334], [6.907, 6.258, 19.83], [9.383, 3.575, 21.542], [8.551, 2.35, 26.843], [5.738, 5.849, 26.775], [0.49, 2.347, 26.786], [2.979, 4.096, 25.026], [9.564, 6.183, 19.692], [1.998, 4.546, 21.237], [4.597, 6.284, 13.896], [5.329, 1.672, 14.536], [6.873, 2.781, 16.179], [5.611, 3.964, 18.246], [4.042, 3.755, 14.187], [8.235, 9.404, 22.226], [5.291, 1.11, 17.054], [8.334, 4.241, 17.498], [6.08, 1.456, 15.867], [8.794, 0.457, 15.806], [2.906, 9.38, 17.065], [7.88, 5.541, 14.55], [9.657, 0.413, 14.654], [0.779, 1.13, 19.736], [6.219, 1.152, 20.704], [0.365, 8.105, 20.685], [7.88, 3.049, 13.611], [8.285, 8.666, 17.793], [3.822, 2.216, 14.171], [4.341, 5.343, 21.695], [10.418, 7.392, 19.417], [9.786, 1.276, 19.668], [1.242, 0.303, 18.405], [2.714, 10.172, 18.327], [7.82, 8.444, 21.099], [5.293, 8.269, 15.263], [7.976, 4.501, 13.547], [6.605, 2.376, 10.946], [9.871, 3.135, 11.174], [2.529, 7.042, 21.408], [1.5, 2.45, 19.818], [4.796, 6.901, 15.375], [1.028, 7.134, 18.402], [7.962, 2.808, 17.37], [3.04, 5.657, 20.941], [7.214, 0.45, 15.476], [3.404, 6.726, 16.1], [4.809, 8.614, 21.156], [7.489, 2.119, 18.64], [8.896, 9.696, 16.728]]}, "run_times": ["melt and quench of 2 cells with the learned potential PET-MAD, 64 runs (186 atoms): 3,452 to 8,199 s each on 4 vCPUs (AMD EPYC, Intel Xeon).", "r²SCAN relaxation, 126 runs (186 atoms): 158 to 898 s each on 16 vCPUs (AMD EPYC, Intel Xeon).", "HSE06 single point, 4 runs (186 atoms): 742 to 1,096 s each on 16 vCPUs (AMD EPYC)."]}